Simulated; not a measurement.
{"formula": "CrGeWO6", "space_group": "P4_2nm", "property": "surface energy and band edges", "of": {"face": "(1 1 0)", "termination": "3 O, with Cr2Ge2W2O6 at 1.26 Å beneath it as cut"}, "method": {"name": "r²SCAN+U (U = 1 eV on Cr and 3 eV on W) on a slab", "program": "dft", "known_error": "Magnets with a gap are untested, and on ten faces of other crystals ionisation energies were on average 0.8 eV too low in r²SCAN and 0.4 eV off in HSE06, and up to 1.7 and 1.1 too low. No slab in those tests had a U."}, "notes": ["The slab was started in the crystal's magnetic order, and no other was tried at the face.", "The band edges are the crystal's own, and leave out the face's states in the gap.", "The moments are sizes, for each element's outermost atoms, however deep those lie. Each is within a sphere whose radius is about 0.4 of its atom's shortest bond, so a change in that bond at the face changes the value by that alone.", "The cut breaks 3.5 Cr–O (1.97 Å), 3.5 Ge–O (1.89 Å) and 3.5 W–O (1.94 Å) bonds per nm², for the two new faces together.", "The slab is bare and stoichiometric. A learned potential (PET-OMat) chose its cut and starting positions, from which r²SCAN+U relaxed it, with its middle held. A reconstruction may have been missed.", "The values leave out spin–orbit coupling.", "The remaining notes are on the crystal's structure and ground state.", "The gap in r²SCAN+U may be too narrow, but a U on Mo or W can also open a gap in a crystal that is really a metal.", "The magnetic orders were compared without spin–orbit coupling, which is strong on W, and can change which is lowest.", "r²SCAN+U can choose the wrong magnetic order, or give one to a crystal that really has none."], "caution": "Some of these results are doubtful; see the notes after them.", "structure": {"cell": {"a": 4.509, "c": 9.015}, "sites": [["Cr", "2a", 0, 0, 0], ["Ge", "2a", 0, 0, 0.3355], ["W", "2a", 0, 0, 0.6686], ["O", "4c", 0.1912, 0.1912, 0.4971], ["O", "4c", 0.1955, 0.1955, 0.1752], ["O", "4c", 0.204, 0.204, 0.8361]], "relaxed_in": "r²SCAN+U (U = 1 eV on Cr and 3 eV on W)", "starting_structure": "a calculated one from the Alexandria database", "slab": {"atoms": 108, "thickness_A": 19.1, "surface_cell": {"a": 6.38, "b": 9.02, "gamma": 90.0}}}, "values": {"surface_energy_J_per_m2": 1.34, "ionisation_energy_eV": 6.91, "electron_affinity_eV": 4.73, "gap_at_face_eV": 0.74, "filled_surface_states_above_valence_top_eV": 1.44, "tensile_surface_stress_averaged_over_directions_N_per_m": 1.7, "outer_atoms_move_out_from_slab_middle_A": {"O": 0.04}, "moment_within_spheres_of_topmost_atoms_μB": {"Cr": {"least": 2.3, "greatest": 3.03}, "W": {"least": 0.02, "greatest": 0.37}}, "their_moment_within_spheres_in_the_crystal_μB": {"Cr": 2.41, "W": 0.47}}, "ground_state": {"method": "r²SCAN+U", "program": "dft", "energy_above_hull_meV_per_atom": 0, "magnetic_order": "antiferromagnetic"}, "notes_on_the_results": {"notes": ["The face's states suggest that broken Ge–O bonds are left dangling, and a face that rebonds can have a far lower energy and other band edges.", "A calculation of the band edges in HSE06 failed.", "The surface stress isn't converged with thickness: a thinner slab gives 2.1 N/m.", "In the slab's middle, the orbitals that have a U started from the crystal's own filling. Near its faces they went on from a thinner slab's, which had started from that too. The free atoms were slightly shaken. Some or all of the outer Cr and W ions ended in another filling than the crystal's. The outer ions' other fillings weren't searched, and one may lie lower.", "Another cut of this face gives 1.23 J/m²."]}, "run_times": {"this_property": ["The learned potential PET-OMat, first guess at the structure, which DFT may not use (18 atoms): 7 s on 4 vCPUs (AMD EPYC).", "The learned potential PET-OMat, screening and relaxations of candidate slabs, 4 runs: from 53 s (at most 96 atoms, 1 face) to 5.9 min (at most 96 atoms, 10 faces) on 16 vCPUs, summing to 15 min.", "r²SCAN+U relaxation in a fixed cell, 13 runs (spin-polarised): from 29 s (18 atoms, 96 k-points, 6 steps) to 84 min (108 atoms, 32 k-points, cell with vacuum, 27 steps) on 16 vCPUs, summing to 1.9 h.", "r²SCAN+U relaxation in a fixed cell (36 atoms, 576 k-points, spin-polarised, 7 steps): 9.6 min on 32 vCPUs (Intel Xeon).", "r²SCAN+U single point, 2 runs (18 atoms, spin-polarised): 47 s (96 k-points) and 55 s (90 k-points) on 4 vCPUs (Intel Xeon).", "r²SCAN+U single point, 15 runs (spin-polarised): from 20 s (18 atoms, 220 k-points) to 9.6 min (72 atoms, 72 k-points, cell with vacuum) on 16 vCPUs, summing to 47 min.", "r²SCAN+U single point, 2 runs (108 atoms, 72 k-points, spin-polarised, cell with vacuum): 15 to 28 min each on 32 vCPUs (Intel Xeon).", "r²SCAN+U single point with band energies, 3 runs (spin-polarised, cell with vacuum): from 5.6 min (90 atoms, 15 k-points, bands at 22 k-points) to 13 min (108 atoms, 20 k-points, bands at 17 k-points) on 16 vCPUs (Intel Xeon), summing to 28 min.", "r²SCAN+U single point with band energies (18 atoms, 75 k-points, bands at 1 k-point, spin-polarised): 38 s on 4 vCPUs (Intel Xeon).", "HSE06 single point with band energies, 2 runs (18 atoms, 75 k-points, bands at 6 k-points, spin-polarised): 51 to 76 s each on 16 vCPUs.", "PBEsol+U single point, 2 runs (18 atoms, 18 k-points, spin-polarised): 12 to 13 s each on 4 vCPUs (AMD EPYC).", "PBEsol+U search for the lowest filling of the orbitals (18 atoms, 18 k-points, spin-polarised, light settings): 60 s on 4 vCPUs (AMD EPYC).", "HSE06 single point, unfinished, 3 runs (72 atoms, spin-polarised, cell with vacuum): from 6.7 h (6 k-points) to 20 h (4 k-points) on 16 vCPUs (Intel Xeon), summing to 36 h.", "HSE06 single point (54 atoms, 6 k-points, spin-polarised, cell with vacuum): 25 min on 16 vCPUs (AMD EPYC).", "Together these used 659 vCPU-hours.", "These runs were for 4 cuts of its faces together."]}}